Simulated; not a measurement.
{"title": "Diffusion of Hf through Re, by vacancies", "series": ["Guests in Re, on the host's site", "Hf in elemental metals, on the host's site"], "method": "Plane-wave PAW DFT in our DFT code, in a neutral periodic cell of the ideal crystal, of fixed size, at 0 K, with no zero-point energy or spin–orbit coupling. The learned potential PET-OMat-S 1.0 proposed starting structures, and gives none of the values. r²SCAN relaxed them with quicker settings: a 2×2×2 k-mesh, a smearing of 0.2 eV, coarser grids, larger cores for a host's late metals, and plane waves that fade out around 390 eV. r²SCAN's energies are single points at those structures, on a 6×6×5 mesh (interpolated from a coarser one) with that cutoff at 450 eV and a search for lower electronic and magnetic states, and are extrapolated from a smearing of 0.1 eV to none. PBEsol, RPBE and optB86b-vdW gave single points on the coarse mesh, with spin only where r²SCAN has moments and with those structures stretched to each one's own lattice, and take r²SCAN's correction for the mesh.", "search": "The potential found 7 forms and tried 48 paths between them. r²SCAN then made 10 relaxations, screened the saddles that could matter by single points, and made 10 climbing-image elastic bands, from bent starts. No saddle's vibrations were calculated. The search allows one vacancy, within 5.0 Å of the guest, and at most one host atom on a wrong site, so it leaves out clusters of vacancies. This is diffusion through the perfect lattice, while in a real film grain boundaries are often much faster.", "definitions": "The migration barrier is the highest saddle of the lowest path found on which the guest can travel without end, over the defect's lowest form. The pair has to travel as a whole, so the vacancy must also get round the guest, or leave it and come back. A binding energy is positive where the two attract. The activation energies are the highest saddle over the lone guest on its site, with and without the cost of making the vacancy, and hold at low temperature while few guests are paired. But where a vacancy costs less than the binding energy, most guests on these sites are paired in equilibrium, so the one with equilibrium vacancies counts from the pair, and equals the migration barrier. Clusters aren't allowed for. A guest that prefers another sort of site has to pay that difference too. A removed host atom joins the host. A relaxation volume is by how much the defect would swell the crystal at a fixed shape (which the bulk modulus also assumes), and directions are on the conventional cell's three axes.", "known_errors": "Against measurements, the main method's activation energies were 7% off on average (0.23 eV, and at worst 32% too low, for Pt in Pt) for self-diffusion in 9 metals, and 6% off on average (0.22 eV, and at worst 17% too high, for Al in Zr) for 14 solutes in Ni, W, Ti and Zr. Differences between guests in one host were off by 0.28 eV, which is 74% of their mean size, and 10 of the 11 over 0.3 eV had the right sign. That misses our mark for the differences. The barrier wasn't checked apart from the other terms. In tests, a final mesh 1.6 times as dense moved 9 barriers by 0.01 eV on average (0.4% of their size, and 0.03 eV at most), and 21 vacancies' formation energies by 0.03 eV on average (1.4% of their size, and 0.13 eV at most). Cells of twice the size moved 14 barriers by 0.09 eV on average (3.0% of their size, and 0.39 eV at most), and 12 vacancies' formation energies by 0.07 eV on average (2.3% of their size, and 0.29 eV at most). VASP in our DFT code's place moved 7 barriers by 0.01 eV on average (0.3% of their size, and 0.02 eV at most), and 4 vacancies' formation energies by 0.01 eV on average (0.3% of their size, and 0.02 eV at most). The search can miss a lower path or form. Of 53 routes that a test searched again, twice as hard and with other potentials, 4 ended with a saddle or a resting form over 0.1 eV lower, and 2 with one that much higher, by up to 23% of the barrier. Binding energies are less sure in proportion. The denser mesh moved 7 of them by 0.03 eV on average (9% of their size, and 0.06 eV at most), and the larger cells moved 10 by 0.04 eV (10%, and 0.14 eV at most).", "host": {"name": "Re", "structure": "hexagonal close-packed", "space_group": "P6_3/mmc (194)", "r²SCAN lattice constants, Å": [2.759, 2.759, 4.46], "r²SCAN bulk modulus, GPa": 387, "supercell": "96 sites, at least 11.04 Å from their images"}, "values": {"migration barrier, eV": {"r²SCAN": 1.68, "PBEsol": 1.76, "RPBE": 1.6, "optB86b-vdW": 1.7}, "vacancy's formation energy, eV": {"r²SCAN": 3.25, "PBEsol": 3.49, "RPBE": 3.13, "optB86b-vdW": 3.33}, "activation energy with equilibrium vacancies, eV": {"r²SCAN": 4.39, "PBEsol": 4.72, "RPBE": 4.23, "optB86b-vdW": 4.54}, "binding energy of the lowest pair, eV": {"r²SCAN": 0.54, "PBEsol": 0.54, "RPBE": 0.51, "optB86b-vdW": 0.49}, "activation energy at a fixed concentration of vacancies, eV": {"r²SCAN": 1.14, "PBEsol": 1.22, "RPBE": 1.1, "optB86b-vdW": 1.2}, "r²SCAN binding energy of a pair 4.77 Å apart, partly with the quicker settings, eV": 0.11, "the path's highest hop that moves the guest": {"in which": "the guest moves 2.04 Å", "its top over the lowest pair, eV": {"r²SCAN": 0.13, "PBEsol": 0.15, "RPBE": 0.13, "optB86b-vdW": 0.17}}, "directions": "That barrier is for travel within the (0 0 1) plane or any equivalent. A vacancy that goes further than 5.0 Å from the guest wasn't tried, and might open more directions at that barrier.", "migration barrier in all three dimensions (an upper bound), eV": {"r²SCAN": 1.77, "PBEsol": 1.88, "RPBE": 1.7, "optB86b-vdW": 1.81}, "agreement": "r²SCAN, PBEsol, RPBE and optB86b-vdW put the migration barrier from 1.60 to 1.76 eV, a spread of 10% of r²SCAN's value."}, "rates": {"about": "Each is log₁₀ of a rate in s⁻¹, as ν exp(−E/kT) with that functional's energy. ν is 2.6 THz, the frequency in a sine-shaped well of the limiting hop's r²SCAN height, length and mass. That leaves out the entropy and the number of equivalent hops, which can add two or more decades, and an error of 0.1 eV is 0.75 decades at 400 °C.", "one pair's passages over the highest saddle": {"100 °C": {"r²SCAN": -10.3, "PBEsol": -11.4, "RPBE": -9.2, "optB86b-vdW": -10.5}, "400 °C": {"r²SCAN": -0.2, "PBEsol": -0.8, "RPBE": 0.4, "optB86b-vdW": -0.3}, "800 °C": {"r²SCAN": 4.5, "PBEsol": 4.1, "RPBE": 4.9, "optB86b-vdW": 4.5}}, "one guest atom's, with equilibrium vacancies": {"100 °C": {"r²SCAN": -46.9, "PBEsol": -51.3, "RPBE": -44.7, "optB86b-vdW": -48.9}, "400 °C": {"r²SCAN": -20.5, "PBEsol": -22.9, "RPBE": -19.2, "optB86b-vdW": -21.6}, "800 °C": {"r²SCAN": -8.2, "PBEsol": -9.7, "RPBE": -7.4, "optB86b-vdW": -8.9}}}, "the lowest form, in r²SCAN": {"form": "The guest is on a site of Re, 0.49 Å from its centre. Empty site: Re (2.3 Å from the guest).", "guest's nearest atoms' distances, Å": {"Re": [2.68, 2.69, 2.7, 2.7, 2.83, 2.83, 3.01, 3.03, 3.03, 3.03, 3.21, 3.44, 3.44]}, "guest's Bader charge, e": 1.49, "guest's Bader volume, Å³": 12.8, "guest's moment, μB": 0.0, "relaxation volume, Å³": 0.7, "atoms around the guest (x y z from it, Å)": "Re 0.94 2.51 0.00; Re 0.91 -2.54 0.00; Re 0.95 -0.89 2.37; Re 0.95 -0.89 -2.37; Re -0.53 1.57 -2.29; Re -0.53 1.57 2.29; Re -1.86 2.37 0.00; Re -1.87 -2.38 0.00; Re -1.85 -0.82 2.26; Re -1.85 -0.82 -2.26; Re -3.21 -0.05 0.00; Re 2.22 1.51 2.15; Re 2.22 1.51 -2.15"}, "the highest saddle, in r²SCAN": {"on a hop in which": "an atom of Re moves 2.59 Å", "that atom's nearest atoms' distances, Å": {"Re": [2.52, 2.52, 2.53, 2.53, 2.97, 2.98, 3.06, 3.06], "Hf": [3.26]}, "guest's nearest atoms' distances, Å": {"Re": [2.73, 2.73, 2.81, 2.82, 2.82, 2.83, 2.88, 2.92, 2.93, 2.93, 2.94, 3.26]}, "guest's Bader charge, e": 1.53, "guest's Bader volume, Å³": 12.2, "guest's moment, μB": 0.0, "relaxation volume, Å³": 2.6, "atoms around the guest (x y z from it, Å)": "Re -1.33 -2.38 -0.11; Re -2.73 0.06 -0.11; Re 1.55 -2.34 -0.08; Re 1.66 -0.69 2.17; Re -1.26 2.53 -0.09; Re 0.23 1.80 2.17; Re -1.29 -0.72 -2.47; Re 2.92 0.09 -0.13; Re 1.53 2.49 -0.13; Re 1.52 -0.72 -2.40; Re 0.13 1.69 -2.40; Re -0.61 -0.34 3.19"}, "path": {"about": "Energies here are r²SCAN's with the quicker settings, over form A, which is the lowest with the final ones. These hops can be repeated without end, and each round advances the guest by 1.38 Å along [0 1 0] on average.", "forms": {"A": {"energy, eV": 0.0, "form": "The guest is on a site of Re, 0.49 Å from its centre. Empty site: Re (2.3 Å from the guest)."}, "B": {"energy, eV": 0.01, "form": "The guest is on a site of Re, 0.34 Å from its centre. Empty site: Re (2.4 Å from the guest)."}, "C": {"energy, eV": 0.26, "form": "The guest is on a site of Re, 0.1 Å from its centre. Empty site: Re (4.6 Å from the guest)."}}, "hops": [{"from": "B", "to": "C", "in which": "an atom of Re moves 2.59 Å", "top, eV": 1.74}, {"from": "C", "to": "B", "in which": "an atom of Re moves 2.59 Å", "top, eV": 1.74}, {"from": "B", "to": "B", "in which": "the guest moves 2.04 Å", "top, eV": 0.14}]}, "run_times": ["r²SCAN relaxation of the perfect supercell, in our DFT code (96 atoms): 49 s on 16 vCPUs (AMD EPYC).", "r²SCAN single points at the full cutoff, on the fine mesh with a search for lower electronic states, and on the coarse mesh, in our DFT code, 2 runs (95 to 96 atoms): 520 to 532 s each on 16 vCPUs (AMD EPYC).", "single points in PBEsol, RPBE, optB86b-vdW, in our DFT code, 2 runs (95 to 96 atoms): 114 to 126 s each on 8 vCPUs (AMD EPYC).", "relaxations of a reference crystal or molecule in each functional, in our DFT code, 4 runs (2 atoms): 7 to 24 s each on 8 vCPUs (AMD EPYC).", "a search for forms and paths with the learned potential PET-OMat-S 1.0, which only proposes structures (95 atoms): 233 s on 8 vCPUs (AMD EPYC).", "a stretch of the search for the lowest path, which is many r²SCAN relaxations and elastic bands, in our DFT code (95 atoms): 176 s on one H100.", "r²SCAN single points at the full cutoff, on the fine mesh with a search for lower electronic states, and on the coarse mesh, in our DFT code, 6 runs (95 to 96 atoms): 32 to 47 s each on one H100.", "single points in PBEsol, RPBE, optB86b-vdW, in our DFT code, 2 runs (95 to 96 atoms): 10 to 27 s each on one H100.", "a search for single sites' forms with the learned potential PET-OMat-S 1.0, which only proposes structures, 2 runs (95 to 96 atoms): 64 to 129 s each on 4 vCPUs (AMD EPYC).", "r²SCAN relaxations of one site, in our DFT code, 2 runs (95 to 96 atoms): 41 to 77 s each on 8 vCPUs (AMD EPYC, AMD EPYC 9755)."]}